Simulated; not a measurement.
{"formula": "CrSeBr", "space_group": "P3m1", "property": "band gap", "method": {"name": "HSE06, without phonons or spin–orbit coupling", "program": "dft", "known_error": "In our tests on 44 magnetic insulators of 3d metals, HSE06 missed the measured gap, mostly an edge of absorption, by 0.7 eV on average, and was usually too wide."}, "notes": ["The least direct gap is taken within one spin.", "HSE06's band edges were sought on its k-mesh, at points where the ground state's bands lie at or near their edges, and where its own levels pointed to a narrower gap. So a place that symmetry doesn't fix is usually taken from those bands, and is only rough.", "Coordinates of k are in the reciprocal axes of the conventional cell.", "The remaining notes are on the crystal's structure and ground state.", "r²SCAN+rVV10 can choose the wrong magnetic order, or give one to a crystal that really has none."], "caution": "The crystal's structure or ground state is in some doubt; see the notes after the results.", "structure": {"cell": {"a": 3.606, "c": 6.159}, "sites": [["Cr", "1a", 0, 0, 0], ["Se", "1b", "1/3", "2/3", 0.2175], ["Br", "1c", "2/3", "1/3", 0.7431]], "relaxed_in": "r²SCAN+rVV10", "starting_structure": "a calculated one from the Alexandria database"}, "values": {"band_gap_eV": 2.01, "gap_type": "indirect", "valence_top_at": "Γ", "conduction_bottom_at": "near k = (0.28, 0.28, 0)", "least_direct_gap_eV": 2.52, "least_direct_gap_at": "near k = (0.01, 0.25, 0.31)"}, "ground_state": {"method": "r²SCAN+rVV10", "program": "dft", "energy_above_hull_meV_per_atom": 0, "band_gap_eV": 1.39, "magnetic_order": "ferromagnetic"}, "notes_on_the_results": {"notes": ["Both edges belong to the majority spin.", "The remaining notes are on the crystal's structure and ground state.", "The gap depends on the magnetic order: on the k-points of the final runs in r²SCAN+rVV10, an order with opposed spins at +0.9 meV per Cr has a gap about 0.3 eV wider than the given order's."]}, "run_times": {"this_property": ["HSE06 single point with band energies (3 atoms, 144 k-points, bands at 4 k-points, spin-polarised): 16 s on 16 vCPUs (AMD EPYC)."]}}